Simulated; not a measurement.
{"formula": "Ca4PbS5", "space_group": "C2/m", "property": "band gap", "method": {"name": "HSE06, without phonons or spin–orbit coupling, but for the values that name the coupling", "program": "dft", "known_error": "In our tests on 150 semiconductors to which it gave 1 to 4 eV, HSE06 missed the measured gap by 0.3 eV on average, and was up to about 1 eV too narrow in ionic ones."}, "notes": ["The change that spin–orbit coupling makes to the gap is from HSE06 made self-consistent with it.", "Coordinates of k are in the reciprocal axes of the conventional cell."], "values": {"band_gap_eV": 3.27, "gap_type": "indirect", "valence_top_at": "zone-boundary point k = (0, 0, 0.5)", "conduction_bottom_at": "zone-boundary point k = (1, 0, 0)", "least_direct_gap_eV": 3.57, "least_direct_gap_at": "zone-boundary point k = (1, 0, 0)", "band_gap_with_spin_orbit_eV": 3.24, "least_direct_gap_with_spin_orbit_eV": 3.32}, "structure": {"cell": {"a": 13.531, "b": 4.062, "c": 9.999, "beta": 119.58}, "sites": [["Ca", "4i", 0.2022, 0, 0.7969], ["Ca", "4i", 0.4027, 0, 0.6015], ["Pb", "2a", 0, 0, 0], ["S", "2c", 0, 0, 0.5], ["S", "4i", 0.203, 0, 0.3081], ["S", "4i", 0.3939, 0, 0.1054]], "relaxed_in": "r²SCAN", "starting_structure": "a calculated one from the Alexandria database"}, "ground_state": {"method": "r²SCAN", "program": "dft", "energy_above_hull_meV_per_atom": 14, "band_gap_eV": 2.75, "band_gap_with_spin_orbit_eV": 2.73, "magnetic_order": "none"}, "run_times": {"this_property": ["HSE06 single point with band energies, 2 runs (10 atoms): 9 s (54 k-points, bands at 4 k-points) and 12 s (24 k-points, bands at 1 k-point) on 16 vCPUs.", "HSE06+SOC single point with band energies (10 atoms, 24 k-points, bands at 1 k-point): 47 s on 16 vCPUs (AMD EPYC).", "Together these used 18 vCPU-minutes."]}}